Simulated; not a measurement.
{"formula": "Cu2CdSiTe2Se2", "space_group": "Fmm2", "property": "point defect", "of": {"defect": "F on Te's site"}, "method": {"name": "HSE06 supercell at one k-point, with the atoms held where r²SCAN+rVV10 left them after a search in PBEsol, and corrected for its size", "program": "VASP 6.6.1, with our DFT code for the band gap and the permittivities, and pydefect 0.10.1 for the correction"}, "notes": ["Charges from +1 to −3 were calculated, in a supercell of 48 atoms whose images lie 11.0 Å apart. There, at one mean-value k-point, away from Γ, VASP relaxed 17 defect structures with PBEsol, and then, with r²SCAN+rVV10, the best at each charge that the defect held. A relaxation stops, often at its first step in the second functional, once it is predicted to gain under 4 meV more in the first or 8 meV in the second, and that gain is counted. One that runs out of steps may have up to 50 meV left. The size correction (after Kumagai and Oba) uses a static permittivity of 11.5 to 12.5 by axis.", "Only the nearest neighbours are listed, so longer bonds may be left out.", "The remaining notes are on the crystal's structure and ground state.", "r²SCAN+rVV10 puts Cu's and Ag's filled d levels too high, so such a compound's gap is typically 0.6 to 1.1 eV too narrow, and can close."], "caution": "Some of these results are doubtful; see the notes after them.", "structure": {"cell": {"a": 8.347, "b": 8.419, "c": 11.27}, "sites": [["Cu", "8b", 0.25, 0.25, 0], ["Cd", "4a", 0, 0, 0.2271], ["Si", "4a", 0, 0, 0.7296], ["Te", "8c", 0, 0.2308, 0.8715], ["Se", "8d", 0.2215, 0, 0.6047]], "relaxed_in": "r²SCAN+rVV10", "starting_structure": "a calculated one from the Open Quantum Materials Database"}, "values": {"host_band_gap_eV": 1.18, "stable_charges": [1, -1], "further_charges_may_be_stable": true, "transition_levels": [{"charges": "+1/-1", "above_valence_band_eV": 1.16, "below_conduction_band_eV": 0.02}]}, "ground_state": {"method": "r²SCAN+rVV10", "program": "our DFT code", "energy_above_hull_meV_per_atom": 32, "magnetic_order": "none"}, "notes_on_the_results": {"notes": ["VASP then ran HSE06 on three of the defect's structures and on the perfect cell, with the atoms held. Those are the states that were stable in r²SCAN or might become so, and the hybrid hasn't tested any other charge. The valence-band top is the perfect cell's highest level, moved by r²SCAN's step from its k-point to the true top, and the gap of 1.2 eV is HSE06's by our DFT code. These values leave out spin–orbit coupling, which narrows the ground state's gap by 0.09 eV.", "As the Fermi level rises through the gap, the defect's charge goes from +1 to −1. (+1/−1) lies 1.16 eV above the valence-band top and 0.02 eV below the conduction-band bottom. It takes more than one electron at once, but there the charge 0 lies 0.01 eV higher by a hydrogen-like estimate, so near that a negative U isn't shown.", "Counting from the valence-band top, the study from r²SCAN+rVV10's energies, in the same gap, has (+1/−1) at 0.93 eV.", "At a charge of +1, it has 1 Si at 1.63 Å, where Te had 1 Si at 2.52 Å, 2 Cu at 2.55 Å and 1 Cd at 2.79 Å (of which 2 Cu are now 3.81 Å away and 1 Cd is now 3.08 Å away), and lies 1.1 Å off the site. At a charge of −1, it has 2 Cu at 2.10 Å and 1 Cd at 2.36 Å, where Te had 1 Si at 2.52 Å, 2 Cu at 2.55 Å and 1 Cd at 2.79 Å (of which 1 Si is now 3.16 Å away), and lies 0.9 Å off the site, and one Cd atom has moved 1.1 Å towards the defect's site.", "The level (+1/−1) lies so near the conduction-band bottom that the charge −1 may not be stable."], "on_the_method": {"known_error": "Twenty donors' levels were 0.13 eV from measured ones on average, but the eight deeper than 0.1 eV were 0.3 off and the worst 1.2."}}, "run_times": {"this_property": ["Our DFT code, r²SCAN single point, 2 runs (8 atoms): 12 s (4×4×4 k-mesh) and 23 s (200 k-points) on 4 vCPUs (AMD EPYC).", "Our DFT code, r²SCAN single point with band energies, 4 runs (8 atoms): from 16 s (5×5×5 k-mesh, bands at 4 k-points) to 46 s (128 k-points, bands at 110 k-points) on 4 vCPUs (AMD EPYC), summing to 99 s.", "Our DFT code, HSE06 single point with band energies (8 atoms, 75 k-points, bands at 1 k-point): 63 s on 16 vCPUs (AMD EPYC).", "Our DFT code, r²SCAN DFPT Γ-point phonons, permittivity and Born charges with their ground state (8 atoms, 200 k-points, further k-points of its own for the field's response): 97 s on 16 vCPUs (AMD EPYC).", "pydefect, finite-size charge corrections, 21 runs: 1 to 3 s each on 4 vCPUs (AMD EPYC), summing to 44 s.", "Its runs, timed or not, include those on the perfect crystal, and the semilocal search for the defect's structures."]}}